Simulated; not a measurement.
{"formula": "Ba4RhSe", "space_group": "C2/m", "property": "plasma frequency and Fermi velocity", "method": {"name": "r²SCAN+rVV10", "program": "The DFT code and BoltzTraP2 26.3.1", "known_error": "In our tests on 28 metals, its plasma frequencies missed the measured ones by 13% in the median and were mostly too high, most of all in the magnets Fe and FeSn, at 1.7 and 2.6 times the measured."}, "notes": ["BoltzTraP2 interpolated the bands from 4606 irreducible k-points. The sums over the Fermi surface are at 300 K, without spin–orbit coupling. The plasma frequency is Drude's, unscreened. All electrons are taken to have one mean free path λ, which isn't calculated. Correlations that make electrons heavier are left out.", "These are the figures of the magnetic order that is given, and can change much with that order.", "The remaining notes are on the crystal's structure and ground state.", "r²SCAN+rVV10 can give a metal moments that are too large, or that the real one lacks, and can choose the wrong order."], "caution": "The crystal's structure or ground state is in some doubt; see the notes after the results.", "values": {"plasma_frequency_eV": 1.56, "rms_fermi_velocity_1e5_m_per_s": 2.82, "resistivity_times_mean_free_path_1e-16_ohm_m2": 60.8, "lowest_plasma_frequency_eV": 1.51, "highest_plasma_frequency_eV": 1.61, "resistivity_times_mean_free_path_along_best_axis_1e-16_ohm_m2": 57.7, "resistivity_times_mean_free_path_along_worst_axis_1e-16_ohm_m2": 66.7, "spin_polarisation_of_current_percent": -21}, "structure": {"cell": {"a": 15.111, "b": 4.572, "c": 8.109, "beta": 101.11}, "sites": [["Ba", "4i", 0.1131, 0, 0.3456], ["Ba", "4i", 0.3856, 0, 0.1188], ["Rh", "2a", 0, 0, 0], ["Se", "2d", 0, 0.5, 0.5]], "relaxed_in": "r²SCAN+rVV10", "starting_structure": "a calculated one from the Alexandria database"}, "ground_state": {"method": "r²SCAN+rVV10", "program": "dft", "energy_above_hull_meV_per_atom": 81, "magnetic_order": "ferromagnetic", "kind_of_order_is_decided_in_this_method": false}, "notes_on_the_results": {"notes": ["The plasma frequency is 1.61 eV normal to the ab plane, 1.57 along b and 1.51 along a, with a root mean square of 1.56.", "The resistivity times λ is 57.7 × 10⁻¹⁶ Ω m² along b, 58.9 at 6° from c and 66.7 at 6° from the normal to the bc plane, with a harmonic mean of 60.8.", "The mean plasma frequency is 0.99 eV for the majority spin and 1.21 eV for the minority spin, which add in squares. In these sums the two spins have 0.28 and 0.26 states per eV and atom, with root-mean-square velocities of 2.46 and 3.17 × 10⁵ m/s. With one relaxation time, the current's spin polarisation is 21%, in favour of the minority spin.", "The remaining notes are on the crystal's structure and ground state.", "The magnetic order is undecided, since no order with opposed spins was tried."]}, "run_times": {"this_property": ["r²SCAN+rVV10 single point with band energies, 22 runs (6 atoms, 384 k-points, spin-polarised): from 35 s (bands at 80 k-points) to 1.7 min (bands at 840 k-points) on 16 vCPUs (AMD EPYC), summing to 24 min.", "BoltzTraP2, band interpolation and Boltzmann transport, 4 runs (6 atoms, 7 bands): from 3 s (80 irreducible k-points) to 12 s (1,679 irreducible k-points) on 4 vCPUs (AMD EPYC), summing to 22 s.", "BoltzTraP2, band interpolation and Boltzmann transport (6 atoms, 7 bands, 4,606 irreducible k-points): 76 s on 32 vCPUs (AMD EPYC).", "Together these used 7.1 vCPU-hours."]}}